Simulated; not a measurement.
{"formula": "ZrMn2Ni9", "space_group": "P4/mmm", "property": "magnetocrystalline anisotropy and orbital moments", "method": {"name": "r²SCAN with spin–orbit coupling, in the projected form, by second variation, summed by tetrahedra", "program": "dft", "known_error": "On 20 ferromagnetic metals in our tests, given their measured structures and orders, it had the measured easy direction for 16 and the anisotropy constant within a factor of two for 10, but another order can reverse its sign. r²SCAN has no unique form for spins that can tilt. On 60 random magnets with small cells, in the DFT code but with smearing, older PAW data and coarser k-meshes, the spin–orbit part in its multicollinear form, which we trust less, differed from the projected form's by a median of 21%, and had the other sign for 6. In the projected form, second variation came within 10% of self-consistent runs for 56 of the 58 of those that had both."}, "notes": ["The anisotropy is for 0 K, and includes the dipolar energy. We haven't tested the orbital moments against measurements.", "An element's sites are numbered as they come in the structure.", "The remaining notes are on the crystal's structure and ground state.", "r²SCAN can give a metal moments that are too large, or that the real one lacks, and can choose the wrong order."], "caution": "Some of these results are doubtful; see the notes after them.", "structure": {"cell": {"a": 3.622, "c": 10.771}, "sites": [["Zr", "1a", 0, 0, 0], ["Mn", "2g", 0, 0, 0.3406], ["Ni", "1c", 0.5, 0.5, 0], ["Ni", "2e", 0, 0.5, 0.5], ["Ni", "2h", 0.5, 0.5, 0.3375], ["Ni", "4i", 0, 0.5, 0.1776]], "relaxed_in": "r²SCAN", "starting_structure": "a calculated one from the Alexandria database"}, "values": {"anisotropy_constant_MJ_per_m3": -0.16, "anisotropy_energy_meV_per_magnetic_atom": -0.024, "easy_plane_at_right_angles_to": "c", "direction_is_clear_of_the_k_point_error": true, "field_that_turns_it_out_of_the_plane_T": 0.43, "spin_magnetisation_T": 0.93, "orbital_moments_μB": {"spins along c": {"Mn": 0.014, "Ni1": 0.001, "Ni2": 0.041, "Ni3": 0.035, "Ni4": 0.023}, "spins along a": {"Mn": 0.013, "Ni1": 0.003, "Ni2": 0.04, "Ni3": 0.037, "Ni4": 0.018}}}, "ground_state": {"method": "r²SCAN", "program": "dft", "energy_above_hull_meV_per_atom": 37, "magnetic_order": "ferromagnetic"}, "notes_on_the_results": {"notes": ["Spin–orbit coupling is added to the collinear state by second variation. In r²SCAN the spin moments within atomic spheres are Zr −0.10, Mn 3.63, Ni1 0.05, Ni2 0.80, Ni3 0.71, Ni4 0.42 μB. The magnetic atoms are taken to be those of Mn, Ni2 and Ni3.", "The spins lie in the plane at right angles to c. Along c they cost 0.0236 meV per magnetic atom more, so K = −0.160 MJ/m³, to within about 0.016 from the k-points and how they are summed.", "In meV per magnetic atom, the energy along a less that along c is made of −0.0011 from spin–orbit coupling in second variation with smearing, +0.0000 from removing the smearing and −0.0225 from the dipolar fields between the atoms (without a sample's shape). Half the change in each element's spin–orbit energy is Zr +0.0005, Mn +0.0067, Ni −0.0080. That splits what two elements cause together equally between them, and would add up to the first part if second order were exact.", "Orbital moments are means over a site's atoms, projected on orthogonalised (Löwdin) atomic orbitals, in second variation, and positive where parallel to the atom's spin.", "As a magnet it has no easy axis, and so no magnetic hardness.", "The elements' parts nearly cancel, so second variation may be far off a self-consistent result.", "The dipolar part is summed over the spin density of the run without spin–orbit coupling. It leaves out each atom's field on itself, taking an atom to be all the points that lie nearest to it. With touching spheres as the atoms, it would be −0.0226 meV per magnetic atom, in place of −0.0225.", "In its projected form, r²SCAN sees the spin density only along the direction that is being tested, so a tilt of the spins away from that direction has no exchange field.", "The finest k-mesh has 2,304 points. The directions' energies are summed on it by tetrahedra, which have no smearing but converge more slowly with the k-mesh. The density, the spin and orbital moments and the elements' shares have a Gaussian smearing of 0.1 eV. The PAW data and the cutoff, of 528 eV, are the defaults of the DFT code."]}, "run_times": {"this_property": ["r²SCAN single point (12 atoms, 288 k-points, spin-polarised): 27 s on 4 vCPUs (Intel Xeon).", "NumPy and SciPy, dipolar sum over the spin density: 6 s on 4 vCPUs (Intel Xeon).", "r²SCAN single point with force-theorem magnetic anisotropy, continued from the converged state (12 atoms, 288 k-points, 2,304-point k-mesh for the non-self-consistent bands, spin-polarised): 4.2 min on 4 vCPUs (Intel Xeon).", "Together these used 19 vCPU-minutes."]}}